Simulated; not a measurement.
{"molecule": "Ir(cod)", "what": "How (1,5-cyclooctadiene)iridium ionises, takes up an electron and breaks into ions, in the gas", "formula": "C8H12Ir", "ligands": {"cod": "1,5-cyclooctadiene"}, "about": "Each species is calculated as one molecule in vacuum, in its lowest form found. Molecules are chosen to fill series, and some have never been made.", "series": ["The ions of M(cod), in the gas", "The ions of IrL (L neutral), in the gas", "Ions by the loss of cod from M(cod), in the gas", "Ions by the loss of L from IrL (L neutral), in the gas"], "method": {"program": "PySCF 2.15.1, with density fitting. Our own code converges most of its orbitals, by direct minimisation, moves the atoms, and does some of its sums in a faster order.", "structures": "Relaxed in ωB97X-D3(BJ) and def2-TZVP (def2-SVP on C and H past 12 atoms), with core potentials beyond Kr, and with diffuse s and p functions for an anion. Differences of its forces gave the harmonic vibrations. Hirshfeld's charges and spins rest on spherical, spin-restricted Hartree–Fock atoms in their ground configurations, with fractional fillings.", "search": "A neutral's shapes, conformers and spins were searched with the learned potential OrbMol-v2, and then with DFT. Each ion was relaxed in its likely spins, first in def2-SVP, from the neutral's structure, from forms that the potential proposed and, with up to 8 atoms, from stretched and bent ones. It's the lowest form that any start reached, even if its bonds changed. Other isomers weren't searched for, and may lie lower.", "energies": "Differences of single points on those structures, with all electrons and scalar relativity (X2C), in x2c-TZVPPall with diffuse s, p and d functions (on H, x2c-TZVPall with a diffuse s). Each electronic state is the lowest found in ωB97X-D3(BJ), and the other methods start from it. Open shells are unrestricted, and so is a singlet where that was found to lower it. The main method is ωB97M-V, whose VV10 term is added after convergence, and B2GP-PLYP is a double hybrid. Each species has the spin that is lowest in ωB97M-V, unless all three other functionals put another lower. PBE0, and r²SCAN more so, tend to spread a hole or an extra electron too widely, which makes such ions too stable. An anion counts only if it holds its electron, in ωB97M-V and at its own structure, since the energy of one that doesn't depends on the basis.", "shared_terms": "Every method's value includes the same spin–orbit shift, from two-component X2C with Boettger's screening, in a split-valence basis, with 30% exact and 70% non-collinear Slater exchange, whose spin part is scaled where a transition metal's spin would otherwise change. In tests that scaling itself lowered a state by up to 0.14 eV (2% of an ionisation energy), and which states had it isn't recorded. The shift can also miss much of a degenerate level's lowering, which matters most in small radicals of heavy metals. Adiabatic values and thresholds are for 0 K, with the same unscaled zero-point energies. Vertical ones have none. An affinity is positive where the anion lies below the neutral.", "neutrals_whose_search_was_refined_in_PBE0-D3(BJ)_in_dft": ["Ir(cod)", "cod"]}, "checks_against_measurements": ["On 24 measured vertical ionisation energies of transition metals' compounds (d⁰ and d¹⁰ halides and oxides, metallocenes and two carbonyls), ωB97M-V is off by a mean of 0.22 eV (2.3%), which passes the limit of 5% that was set beforehand, as do its trends. It had no case like this one, so this counts as unchecked.", "On 23 measured adiabatic ionisation energies of transition metals' compounds (small oxides, carbonyls, Cp compounds and three monofluorides), ωB97M-V is off by a mean of 0.22 eV (2.9%), which passes the limit of 5% that was set beforehand, as do its trends. It had no case like this one, so this counts as unchecked.", "On 36 measured adiabatic electron affinities of transition metals' compounds (mostly oxides and carbonyls, with only two halides), ωB97M-V is off by a mean of 0.20 eV (9.8%), which passes the limit of 12% that was set beforehand, as do its trends. It had no case like this one, so this counts as unchecked.", "On 14 measured vertical detachment energies (two thirds of them of metal halides' closed-shell anions), ωB97M-V is off by a mean of 0.13 eV (2.7%), but that is too few to judge. It gave no value for 1 more. Its mean signed error is -2.0%, and its largest is 0.22 eV. Its differences between related molecules are 17% off, and 5 of the 5 that are clearly not zero have the right sign. The other methods' mean errors are PBE0-D3(BJ) 11.1% on 14, r²SCAN-D4 15.0% on 14, B2GP-PLYP-D3(BJ) 5.4% on 14, CCSD(T) 1.2% on 14.", "On 16 measured thresholds of dissociative ionisation (of halomethanes, three hydrides and three carbonyls), ωB97M-V is off by a mean of 0.25 eV (2.1%), which passes the limit of 3% that was set beforehand, as do its trends. It had no case like this one, so this counts as unchecked.", "Vertical affinities and the other thresholds have no check of their own."], "check_of_the_search": "120 of these molecules, of up to 25 atoms, were drawn at random and calculated again from other starts, with twice the search. Of 63 main-group ones, 59 kept their ionisation energies and adiabatic affinity within 0.05 eV (about 0.5% of an ionisation energy), and in 1 a value changed by over 0.2 eV or only one search found the ion. Of 57 with a transition metal, 54 kept their ionisation energies and adiabatic affinity within 0.05 eV (about 0.5% of an ionisation energy), and in none a value changed by over 0.2 eV or only one search found the ion.", "check_in_a_second_code": "Psi4 1.11 repeated ωB97M-V's single points for 56 small molecules drawn at random, from its own first guess and with no search for the electronic state. Of 99 adiabatic ionisation energies and affinities, 88 agree within 0.02 eV (about 0.2% of an ionisation energy, or 1% of an affinity), and 9 differ by over 0.1 eV. In 8 of those Psi4's total energies are the higher, as they would be if it stopped in a higher state. The median difference is 0.3 meV. ", "doubts": ["Some of these results are doubtful; see the notes after them."], "ionisation": {"vertical_ionisation_energy": {"eV": {"ωB97M-V": 5.9, "PBE0-D3(BJ)": 5.88, "r²SCAN-D4": 5.88, "B2GP-PLYP-D3(BJ)": 5.87}, "agreement": "They agree on its sign, and span 0.03 eV (1% of ωB97M-V's).", "of_which_eV": {"spin–orbit": 0.0}}, "adiabatic_ionisation_energy": {"eV": {"ωB97M-V": 5.85, "PBE0-D3(BJ)": 5.79, "r²SCAN-D4": 5.81, "B2GP-PLYP-D3(BJ)": 5.78}, "agreement": "They agree on its sign, and span 0.07 eV (1% of ωB97M-V's).", "of_which_eV": {"zero-point": 0.07, "spin–orbit": 0.02}}, "the_ion's_relaxation_from_the_neutral's_structure_in_ωB97M-V_eV": -0.14, "the_orbital_that_is_emptied_in_ωB97M-V": {"percent_on": {"Ir 5d": 55, "C 2p": 34, "beyond the free atoms' filled and partly filled shells": 7}, "rms_radius_Å": 1.7, "without_that_electron_it_is_a": "singlet"}}, "attachment": {"vertical_electron_affinity": {"eV": {"ωB97M-V": 0.28, "PBE0-D3(BJ)": 0.34, "r²SCAN-D4": 0.46, "B2GP-PLYP-D3(BJ)": 0.33}, "agreement": "They agree on its sign, and span 0.18 eV (64% of ωB97M-V's).", "of_which_eV": {"spin–orbit": 0.03}}, "adiabatic_electron_affinity": {"eV": {"ωB97M-V": 0.38, "PBE0-D3(BJ)": 0.42, "r²SCAN-D4": 0.56, "B2GP-PLYP-D3(BJ)": 0.43}, "agreement": "They agree on its sign, and span 0.18 eV (47% of ωB97M-V's).", "of_which_eV": {"zero-point": 0.04, "spin–orbit": 0.02}}, "anion's_vertical_detachment_energy": {"eV": {"ωB97M-V": 0.41, "PBE0-D3(BJ)": 0.47, "r²SCAN-D4": 0.61, "B2GP-PLYP-D3(BJ)": 0.48}, "agreement": "They agree on its sign, and span 0.20 eV (49% of ωB97M-V's).", "of_which_eV": {"spin–orbit": 0.03}}, "the_ion's_relaxation_from_the_neutral's_structure_in_ωB97M-V_eV": -0.07, "the_extra_electron's_orbital_in_the_relaxed_anion_in_ωB97M-V": {"percent_on": {"Ir 6s": 52, "C 2p": 7, "C 2s": 4, "beyond the free atoms' filled and partly filled shells": 35}, "rms_radius_Å": 2.6, "without_that_electron_it_is_a": "doublet"}}, "breaking": {"a_threshold_is": "The least energy that an electron has to bring, for two parts at rest in their lowest forms. An ion can appear later than that, since no barrier or rate of breaking is calculated, and attachment happens only at the molecule's resonances, which aren't calculated either. A negative threshold means that the step gives out energy. To break a bond into neutrals or an ion pair, an electron usually has to excite the molecule first, which can take several eV more than the energy given. Only the breaks that are listed were calculated, and another, such as one within a ligand or the loss of H2 or HX, may need less.", "breaks": [{"parts": [{"species": "Ir", "name": "iridium atom", "spins": {"Ir": "quartet", "Ir⁺": "quintet", "Ir⁻": "triplet"}, "in_ωB97M-V_eV": {"adiabatic ionisation energy": 8.86, "adiabatic electron affinity": 1.39}}, {"species": "cod", "name": "1,5-cyclooctadiene", "spins": {"cod": "singlet", "cod⁺": "doublet"}, "in_ωB97M-V_eV": {"adiabatic ionisation energy": 8.54}, "notes": ["No form of cod⁻ was found that holds its electron and lies less than 1 eV above cod, in ωB97X-D3(BJ) and without zero-point energy."]}], "thresholds": [{"bond dissociation energy at 0 K": "Ir(cod) → Ir + cod", "eV": {"ωB97M-V": 2.99, "PBE0-D3(BJ)": 3.3, "r²SCAN-D4": 3.54, "B2GP-PLYP-D3(BJ)": 3.52}, "agreement": "They agree on its sign, and span 0.55 eV (18% of ωB97M-V's).", "of_which_eV": {"zero-point": -0.01, "spin–orbit": -0.45}}, {"dissociative ionisation": "e⁻ + Ir(cod) → Ir⁺ + cod + 2 e⁻", "eV": {"ωB97M-V": 11.85, "PBE0-D3(BJ)": 12.16, "r²SCAN-D4": 12.39, "B2GP-PLYP-D3(BJ)": 12.33}, "agreement": "They agree on its sign, and span 0.54 eV (5% of ωB97M-V's).", "of_which_eV": {"zero-point": -0.01, "spin–orbit": -0.39}, "dissociation_energy_of_Ir(cod)⁺_into_these_in_ωB97M-V_eV": 6.0}, {"dissociative ionisation": "e⁻ + Ir(cod) → Ir + cod⁺ + 2 e⁻", "eV": {"ωB97M-V": 11.52, "PBE0-D3(BJ)": 11.64, "r²SCAN-D4": 11.79, "B2GP-PLYP-D3(BJ)": 12.04}, "agreement": "They agree on its sign, and span 0.52 eV (5% of ωB97M-V's).", "of_which_eV": {"zero-point": -0.07, "spin–orbit": -0.45}, "dissociation_energy_of_Ir(cod)⁺_into_these_in_ωB97M-V_eV": 5.68}, {"dissociative attachment": "e⁻ + Ir(cod) → Ir⁻ + cod", "eV": {"ωB97M-V": 1.59, "PBE0-D3(BJ)": 1.89, "r²SCAN-D4": 1.95, "B2GP-PLYP-D3(BJ)": 2.02}, "agreement": "They agree on its sign, and span 0.43 eV (27% of ωB97M-V's).", "of_which_eV": {"zero-point": -0.01, "spin–orbit": -0.22}, "dissociation_energy_of_Ir(cod)⁻_into_these_in_ωB97M-V_eV": 1.97}, {"ion pair": "e⁻ + Ir(cod) → Ir⁻ + cod⁺ + e⁻", "eV": {"ωB97M-V": 10.13, "PBE0-D3(BJ)": 10.23, "r²SCAN-D4": 10.2, "B2GP-PLYP-D3(BJ)": 10.54}, "agreement": "They agree on its sign, and span 0.41 eV (4% of ωB97M-V's).", "of_which_eV": {"zero-point": -0.07, "spin–orbit": -0.22}}]}], "notes": ["In ωB97M-V the lowest dissociative ionisation here is e⁻ + Ir(cod) → Ir + cod⁺ + 2 e⁻, at 11.52 eV. It's the lowest in the other methods too."]}, "structures": [{"species": "Ir(cod)", "spin": "doublet", "⟨S²⟩_in_ωB97M-V": 0.76, "in_ωB97X-D3(BJ)": {"parts": [{"part": "Ir", "count": 1, "Hirshfeld_charge_e": 0.12, "Hirshfeld_spin": 0.83}, {"part": "cod", "count": 1, "distances_Å": {"Ir–C": [2.078, 2.078, 2.086, 2.086]}, "Hirshfeld_charge_e": -0.12, "Hirshfeld_spin": 0.17}], "zero_point_energy_eV": 4.97, "atoms_Å": "Ir 0.000 0.000 0.000; C 2.785 0.509 0.819; C 1.944 1.075 1.991; C 0.458 0.724 1.893; C -0.502 1.585 1.259; C -0.142 2.889 0.563; C 1.041 2.762 -0.430; C 1.167 1.366 -1.043; C 2.002 0.344 -0.475; H 3.162 -0.488 1.098; H 3.678 1.142 0.661; H 2.349 0.691 2.940; H 2.051 2.170 2.045; H 0.075 0.076 2.695; H -1.531 1.544 1.644; H 0.074 3.684 1.301; H -1.038 3.219 0.013; H 1.988 3.023 0.067; H 0.914 3.504 -1.234; H 1.007 1.314 -2.130; H 2.429 -0.390 -1.174"}}, {"species": "Ir(cod)⁺", "spin": "singlet", "spins_relaxed": ["singlet", "triplet"], "starts_relaxed": {"by the learned potential": 22, "by DFT": 3}, "in_ωB97X-D3(BJ)": {"parts": [{"part": "Ir", "count": 1, "Hirshfeld_charge_e": 0.47}, {"part": "cod", "count": 1, "distances_Å": {"Ir–C": [2.044, 2.044, 2.06, 2.06]}, "Hirshfeld_charge_e": 0.53}], "zero_point_energy_eV": 5.039, "atoms_Å": "Ir 0.000 0.000 0.000; C 2.802 0.517 0.818; C 1.981 1.100 1.984; C 0.505 0.736 1.856; C -0.458 1.587 1.204; C -0.139 2.911 0.538; C 1.041 2.791 -0.444; C 1.140 1.381 -1.018; C 1.966 0.353 -0.436; H 3.185 -0.477 1.092; H 3.686 1.140 0.600; H 2.367 0.715 2.938; H 2.079 2.194 2.035; H 0.112 0.051 2.622; H -1.504 1.473 1.532; H 0.057 3.678 1.306; H -1.041 3.237 0.000; H 1.994 3.049 0.039; H 0.912 3.507 -1.268; H 0.924 1.283 -2.093; H 2.308 -0.439 -1.122"}}, {"species": "Ir(cod)⁻", "spin": "triplet", "⟨S²⟩_in_ωB97M-V": 2.01, "spins_relaxed": ["singlet", "triplet"], "electronic_energies_of_other_low_spins_over_this_one_eV": {"singlet": {"ωB97M-V": 0.2, "PBE0-D3(BJ)": 0.32, "r²SCAN-D4": 0.3, "B2GP-PLYP-D3(BJ)": 0.17}}, "starts_relaxed": {"by the learned potential": 28, "by DFT": 5}, "in_ωB97X-D3(BJ)": {"parts": [{"part": "Ir", "count": 1, "Hirshfeld_charge_e": -0.35, "Hirshfeld_spin": 1.63}, {"part": "cod", "count": 1, "distances_Å": {"Ir–C": [2.1, 2.1, 2.107, 2.107]}, "Hirshfeld_charge_e": -0.65, "Hirshfeld_spin": 0.37}], "zero_point_energy_eV": 4.928, "atoms_Å": "Ir 0.000 0.000 0.000; C 2.829 0.573 0.847; C 1.987 1.149 2.009; C 0.510 0.774 1.885; C -0.459 1.626 1.258; C -0.106 2.948 0.594; C 1.086 2.825 -0.384; C 1.189 1.423 -0.986; C 2.024 0.396 -0.431; H 3.199 -0.426 1.137; H 3.731 1.200 0.681; H 2.384 0.771 2.968; H 2.097 2.245 2.058; H 0.138 0.117 2.684; H -1.488 1.582 1.642; H 0.093 3.744 1.342; H -0.996 3.273 0.028; H 2.030 3.088 0.125; H 0.972 3.566 -1.193; H 1.020 1.380 -2.072; H 2.454 -0.333 -1.131"}}], "notes_on_the_results": {"doubts": ["ωB97M-V lies 0.32 eV outside the other functionals' range for Ir(cod) → Ir + cod (and over 0.3 eV for 2 more thresholds), so the main value is unsure. In smaller compounds of transition metals where it did so, CCSD(T) usually lay towards the others.", "The spin–orbit shift, which is only rough for a transition metal's ions, is 0.45 eV for e⁻ + Ir(cod) → Ir + cod⁺ + 2 e⁻ (and over 0.3 eV for 2 more thresholds).", "The methods disagree on the spin of Ir⁺: the triplet is lower in ωB97M-V, by up to 0.13 eV. The relaxed Ir⁺ is taken as the quintet in every method."]}, "run_times": ["ωB97X-D3(BJ) relaxations of a neutral species, with its vibrations, and its single points in four functionals and with spin–orbit coupling, and its ions at that structure, its Hartree–Fock orbitals and its dipole in small fields, in PySCF (21 atoms): 1,624 s on 16 vCPUs (AMD EPYC).", "search over the ions' shapes, conformers and spins, with the learned potential OrbMol-v2, 2 runs (20 to 21 atoms): 44 to 85 s each on 4 vCPUs (AMD EPYC, Intel Xeon).", "ωB97X-D3(BJ) relaxations of a cation, with its vibrations, and its single points in four functionals and with spin–orbit coupling, in PySCF (21 atoms): 530 s on 16 vCPUs (AMD EPYC).", "ωB97X-D3(BJ) relaxations of an anion, with its vibrations, and its single points in four functionals and with spin–orbit coupling, in PySCF (21 atoms): 1,648 s on 16 vCPUs (AMD EPYC).", "ωB97X-D3(BJ) relaxations of a neutral species, with its vibrations, and its single points in four functionals and with spin–orbit coupling, and its ions at that structure, its Hartree–Fock orbitals and its dipole in small fields, in PySCF (1 atoms): 168 s on 4 vCPUs (AMD EPYC).", "ωB97X-D3(BJ) relaxations of a cation, with its vibrations, and its single points in four functionals and with spin–orbit coupling, in PySCF (1 atoms): 110 s on 4 vCPUs (AMD EPYC).", "ωB97X-D3(BJ) relaxations of an anion, with its vibrations, and its single points in four functionals and with spin–orbit coupling, in PySCF (1 atoms): 156 s on 4 vCPUs (Intel Xeon).", "ωB97X-D3(BJ) relaxations of a neutral species, with its vibrations, and its single points in four functionals and with spin–orbit coupling, and its ions at that structure, its Hartree–Fock orbitals and its dipole in small fields, in PySCF (20 atoms): 596 s on 8 vCPUs (AMD EPYC).", "ωB97X-D3(BJ) relaxations of a cation, with its vibrations, and its single points in four functionals and with spin–orbit coupling, in PySCF (20 atoms): 1,053 s on 8 vCPUs (AMD EPYC).", "ωB97X-D3(BJ) relaxations of an anion, in PySCF (20 atoms): 167 s on 8 vCPUs (AMD EPYC)."]}